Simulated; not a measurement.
{"formula": "YbFe4Ge2", "space_group": "P4_2/mnm", "property": "electric field gradients and quadrupole couplings", "method": {"name": "r²SCAN", "program": "dft", "known_error": "In our tests on 74 crystals, none a known magnet or with a U, 83 quadrupole couplings lay typically 10% from the measured ones, but small ones can be far off, and in four salts with nearly degenerate d orbitals Fe's Mössbauer splittings were mostly 1.6 to 3 times too large."}, "notes": ["The gradients are for atoms at rest. Vzz is the tensor's principal value of largest size. A coupling is the size of eQVzz/h, for the isotope's tabulated quadrupole moment Q (Stone, IAEA, INDC(NDS)-0833, 2021).", "Spin–orbit coupling is left out, which can move the gradients at and beside Yb. In our tests it moved some heavy elements' by next to nothing, and Bi's in Bi₂Se₃ by over half.", "The gradients are those of the magnetic state, whose order, uneven filling of the orbitals or slight distortion can give a site a gradient or an asymmetry that the structure's symmetry forbids. Where it makes a site's atoms differ, the largest is given. An NQR line leaves out the hyperfine field of that order, which would split it.", "The remaining notes are on the crystal's structure and ground state.", "A real form can lie above another if it is made at high pressure or temperature. DFT can also misrank two forms, as r²SCAN puts rutile above anatase, and hcp Co above bcc.", "r²SCAN binds trivalent Yb too weakly, by about 0.6 eV for each Yb atom beyond its usual error, and divalent YbCl₂ by 0.4, in our tests against measurement. It also puts Yb's filled 4f levels too high, which narrows the gap of a compound of divalent Yb or closes it. r²SCAN puts the magnetic metals Cr, Fe and Co too low in energy beside many of their compounds, so one that has been made can seem unstable, most of all where that element is among its competing phases.", "r²SCAN can give a metal moments that are too large, or that the real one lacks, and can choose the wrong order."], "caution": "Some of these results are doubtful; see the notes after them.", "structure": {"cell": {"a": 7.865, "c": 3.43}, "sites": [["Yb", "2a", 0, 0, 0], ["Fe", "8i", 0.1533, 0.5719, 0], ["Ge", "4f", 0.2841, 0.2841, 0]], "relaxed_in": "r²SCAN", "starting_structure": "a measured one from the Crystallography Open Database"}, "values": {"sites": {"Yb": {"Vzz_1e21_V_per_m2": null}, "Fe": {"Vzz_1e21_V_per_m2": -0.52, "asymmetry": 0.84}, "Ge": {"Vzz_1e21_V_per_m2": 3.9, "asymmetry": 0.82, "Vzz_axis": "along c", "isotope": "73Ge", "quadrupole_coupling_size_MHz": 18.5, "highest_NQR_line_MHz": 2.9}}}, "ground_state": {"method": "r²SCAN", "program": "dft", "energy_above_hull_meV_per_atom": 75, "magnetic_order": "ferromagnetic"}, "notes_on_the_results": {"notes": ["In 10²¹ V/m², Vzz comes out as +2.44 (asymmetry 0.02) at Yb. That isn't given as a value, since the f shell may be partly filled, and this calculation can't be relied on for which of its orbitals are filled.", "By Löwdin's projections, Ge's p orbital along the axis of Vzz holds 1.02 electrons, and the two across it 1.15 each on average. These counts move charge from anions to cations, so they compare only between sites with like neighbours, and to about 0.03 electron. In our tests an imbalance of under 0.2 electron followed the gradient poorly.", "At Fe, a coarser mesh of k-points may change the gradient by up to a quarter, or by 0.04 × 10²¹ V/m² where it is small.", "Where the asymmetry is near 1, Vzz's sign and axis say little.", "The remaining notes are on the crystal's structure and ground state.", "The crystal's relaxation moved far from the starting structure.", "Its cell's c ends 12% shorter than in the measured structure from which it began, which is beyond the usual error.", "Another structure of this formula, one built by analogy with a form of ErFe₄Ge₂, in space group Pnnm, lies 24 meV per atom below the crystal.", "Spin–orbit coupling takes the ground state's density of states at the Fermi level from 0.70 to 1.07 per eV per atom. So large a change may come from a sharp peak, and is then unreliable."]}, "run_times": {"this_property": ["r²SCAN single point with electric field gradients, 2 runs (14 atoms, spin-polarised): 99 s (448 k-points) and 2.5 min (832 k-points) on 16 vCPUs (AMD EPYC).", "r²SCAN single point (14 atoms, 448 k-points, spin-polarised): 2.1 min on 16 vCPUs (AMD EPYC).", "Together these used 1.7 vCPU-hours."]}}